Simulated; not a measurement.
{"film": "RhSi", "face": "MnP-type RhSi(011)", "precursor": "RhCl3", "co_reactants": ["SiH3N(CH3)2"], "about": "A calculated cycle of thermal atomic layer deposition (ALD), in growth on one face of the film itself, so it says nothing of nucleation on another material. Its values are calculated, and use a measurement only where they say so. The precursor and the process may never have been tried, and volatility wasn't calculated. * marks an adsorbed species, (g) a gas and (s) a solid. Formulas show which atoms are joined, and no multiple bonds.", "caveat": "In rev-vdW-DF2's tests of this slab with Cl, CO and an adatom, a finer k-mesh than the energies' moved an energy of adsorption by up to 0.02 eV (1.2%), and more held layers by 0.05 eV (3.8%), where the percentages are of those energies' mean size. The film is taken to be this form of the crystal, though it may grow in another, or be amorphous.", "series": ["Thermal ALD on MnP-type RhSi(011) with SiH3N(CH3)2, in which the metal's precursor changes", "Thermal ALD on MnP-type RhSi(011) from RhCl3, in which the co-reactant changes", "Thermal ALD from RhCl3 and SiH3N(CH3)2, in which the film or its face changes"], "conditions": "RhCl3 at 10 Pa for 2 s, then SiH3N(CH3)2 at 100 Pa for 10 s, each followed by 5 s in vacuum. Single RhCl3 units are in equilibrium with larger molecules, which are taken to land as such units with no barrier.", "method": {"slab": "The slab was cut from the crystal at rev-vdW-DF2's lattice (a = 5.570, b = 3.107, c = 6.393 Å), and is 7.0 Å thick, with its lowest 50% of atoms held and Si outermost. In rev-vdW-DF2 it had the lowest surface energy of 38 endings of 9 low-index faces that aren't polar, each in its smallest cell, at chemical potentials midway between those of the film's equilibria with its two neighbouring solids.", "dft": "Plane-wave PAW DFT in our DFT code. Each adsorbed fragment and each step was calculated alone on a slab about 11 to 14 Å wide. Learned potentials proposed poses and paths, and rev-vdW-DF2 gave the structures and the adsorbates' harmonic vibrations. r²SCAN+rVV10, optB88-vdW and RPBE are single points on those. optB88-vdW is close kin to rev-vdW-DF2, so their agreement shows little. RPBE has no dispersion, and can leave a molecule unbound on those structures, which acts as a false barrier to its landing, so its kinetics means little for bulky precursors.", "network": "The steps were listed by rule: the loss of each ligand, the scissions of small fragments, chosen transfers of H and of ligands, and the ways to volatile products. A step outside that list may be faster. A metal complex or silane that any of our cycles doses is taken only in the pose in which it lands, even where a step makes it on the face. Some have a form that is lower by 0.2 to about 2 eV, so such a step can be far too slow. A larger ligand breaks down only by the one or two routes that a rough search with the learned potential PET-MAD found easiest, and takes H in one order. That choice matters: for one Ru precursor, adding other cycles' carbon fragments cut the growth 7 to 600 times, and the precursor's own deposition thousands of times.", "rates": "Harmonic transition-state theory, on the adsorbates' own modes less a saddle's lowest, with those under 50 cm⁻¹ raised to that, and ideal gases with their full entropy. There's no tunnelling, and equivalent paths count once. Diffusion and a molecule's landing in its adsorbed state are assumed to have no barrier. An atom joins or leaves a solid, with no barrier, as a bare adatom. On a flat face a lone one usually lies well above the solid, so the last ligand may leave more easily at a real step or island. A metal atom can also do so with one of the face's O, as at a kink, and in a further run with one halogen. Either can give etching, which may or may not be real. Where DFT's layers of a compound film's own elements, or of Al or Zn, gather into islands, atoms also pass straight between those and the solids, which can speed etching as well as growth, though a step's values are a lone adatom's. Other atoms first have to leave theirs.", "simulation": "Our own mean-field rate equations, with 15 sites a nm² and nothing fitted to measurements, ran from the clean face for up to 100 cycles. Residues can go on building up for thousands, so even a growth that isn't marked as still changing may later fall, or stop. By-products never return, one with a metal, Si or B but no C or H leaves no faster than its vapour pressure in that functional allows (where it isn't also a reactant, and the calculated solids and 100 Pa of O2 can make it up; RPBE's is often many powers of ten above the others', and can give false etching), and the face keeps its structure. In a cycle, residues stay on top and block the face, and a solid that their chemical potentials favour is only noted. The precursor was also run by itself, on the steps that all its cycles on this face share, and once more with its metal's carbides, nitrides, oxides and phosphides free to grow and one atomic layer of the film within reach. Any carbon of its own can also become graphite, with no barrier, in a third such run, and in no other. In those three its own O, and its N except on a nitride, are crowded as its other fragments are. No other solid has a surface of its own, so the model can miss the growth of an oxide that ends a real window. The cycles ended sooner only where they repeated exactly, or were very slow to integrate. Any others are marked as still changing if their deposit varied by over 5% plus 0.005 atoms a nm² in the last 30, unless they swing. A swing's mean can depend on the time steps. The metal and each calculated compound of the film's two elements can grow, with no barrier to nucleation or to mixing, though a bare metal atom reaches a compound only through its pure solid, and one atomic layer of the earlier film can react in each cycle, or in the whole of a reactant's run by itself. Many windows rest on that depth. Si or B that nothing takes up stays adsorbed, so its dose limits itself by assumption. Bare foreign adatoms that are under 1e-20 a site name no solid, unless the face also holds islands of them, or bare carbon chains.", "crowding": "A fragment's binding weakens as in DFT's layers of it, or of one with the same two or more atoms other than H, and steeply beyond the densest, which a small cell can make too sharp for a large ligand. Any other, and NH3, is raised by the layer's spreading pressure times its van der Waals footprint, and if it's volatile by at most its binding. Any attraction in DFT's layers is left out, unless single atoms gather into islands. A gas with a calculated vapour pressure counts as volatile above 1e-4 Pa, a sharp switch that can itself start or stop the growth. Only this cycle's own layers lend their curves, so another cycle on this face may crowd the same fragment differently. A molecule that may lie on top of the layer takes almost no room, so one that evaporates slowly can pile up past a layer. A metal complex's saddle is raised as its reactants are, and any other by the mean of its two sides. There are no hydrogen bonds between unlike species, so NH3 and H2O are hindered too much. In 5678 of our rev-vdW-DF2 calculations of a fragment or a saddle in a layer of another, made after this rule was chosen, the mean rise was 0.52 eV, and 0.80 eV by this rule, whose mean error was 0.50 eV (77% of the rises' mean size). 40% of those layers were of O, CO, Cl or F, and 75% on pure metals. A full layer can jam, since a step's products need their whole size in it, which can give a false lack of growth. Growth can be very sensitive to those sizes: making one residue 7% smaller cut one cycle's a hundredfold, and giving fragments that differ only in H their own sizes, in place of one, moved some onsets by over 200 K, in several functionals alike. The model also assumes that H crowds only H, that bare metal atoms crowd only each other, that a co-reactant's own O, N, halogen, Si, B, Al or Zn species crowd only each other (but for O beside a halide or oxide precursor), and that all the rest crowd each other. In DFT's layers those groups do crowd each other. The assumption stands in for a real layer's defects and for reactions on top of it, so the groups' amounts can add up to more than a real face holds. One further run has a single group. Where a layer was calculated in two cells, and its lone fragment binds more strongly in the wider one than in the narrower, that gain is left out, as is any smaller repulsion."}, "checks_against_measurements": ["This model missed our pass mark against published processes (70% of each outcome right, and temperatures within 50 K, better than guessing their median and 75% in order). So did an earlier version, whose cases guided its changes. It ran at its own doses, on flat faces, and is fitted to no case, but wasn't built blind to any. Growth counted, self-limited or not, at any temperature that the paper tried, unless one foreign solid stayed favoured. The figures are rev-vdW-DF2's. Its new cases are too few for a pass. Of 6 processes that grew the metal, it grew it in 3, but all of those are just old cases with one more dose. In 6 that grew an oxide or a nitride, it grew no metal, but nothing else either. For 7 precursors, its temperatures of decomposition were a mean 219 K from the published ones (42% of the absolute temperature; +162 K with its sign), or 120 K (23%; +40 K) if their carbon can become graphite, against 85 K for guessing their median. Many of the published ones are only upper bounds, and one is disputed. On the old cases, which are no test of the changes, it grew the metal in 19 of the 24 that did (RPBE in 4, and rev-vdW-DF2 in 2 if every adsorbate crowds every other), and wrongly in 3 of the 11 that didn't. It was off by 78 K (16%; +58 K) in 18 lowest reported temperatures of growth, against 47 K for guessing, and by 267 K (50%; +255 K) in 8 of decomposition, or 126 K (24%; +37 K) with graphite, against 86 K. Temperatures outside 50 to 650 °C count as those ends, and without graphite 9 of the 15 precursors didn't decompose below 650 °C. Most of the processes that grew the metal burn the ligands of Ru, Rh or Ir, and none confirms the model's growth from a chloride, or of a silicide or an aluminide.", "Against the tabulated enthalpies of 26 whole reactions of 12 precursors (halides, carbonyls and RuO₄), for each molecule of precursor, the mean absolute error was 1.57 eV (47% of the mean size) in rev-vdW-DF2, 1.59 (47%) in r²SCAN+rVV10, 1.94 (57%) in optB88-vdW and 1.76 (52%) in RPBE. Every one was too far uphill in every method, so the methods' spread doesn't show this error. VASP repeated three of them in all but RPBE, and was a further 0.05 to 0.36 eV uphill (2% to 13% of the error). In rev-vdW-DF2, 93 differences between them of over 0.3 eV (5.1 on average) were 15% off, and 95% had the right sign. So rev-vdW-DF2 missed our pass mark (0.5 eV and 15%). For 3 that burn two precursors' ligands, the mean absolute error was 5.53 eV (8.9% of the mean size) in rev-vdW-DF2, 4.46 (7.1%) in r²SCAN+rVV10, 5.67 (9.1%) in optB88-vdW and 4.88 (7.8%) in RPBE. So rev-vdW-DF2 missed our pass mark (the same).", "Against 15 barriers of small molecules on Ru, Rh, Ir and NiAl, derived from measurements (three are those of functionals that match molecular beams, one of them RPBE), the mean absolute error was 0.41 eV (46% of the mean size) in rev-vdW-DF2, 0.50 (55%) in r²SCAN+rVV10, 0.35 (39%) in optB88-vdW and 0.16 (18%) in RPBE. On average rev-vdW-DF2 put the 7 from the gas 0.56 eV (77%) too low, the 5 splittings on the surface 0.29 eV (31%) too low and the 3 recombinations 0.28 eV (22%) too high. In rev-vdW-DF2, 29 differences between them of over 0.2 eV (0.87 on average) were 58% off, and 86% had the right sign. So rev-vdW-DF2 missed our pass mark (0.2 eV and 25%, with differences under 50% off and 85% right in sign). RPBE met it. Trends between faces are barely tested. No measured case had a halogen, a precursor or a large ligand, or was on Mo or a silicide.", "Against 9 binding energies of H, O and small molecules on Ru, Rh and Ir, derived from measurements, the mean absolute error was 0.33 eV (29% of the mean size) in rev-vdW-DF2, 0.49 (43%) in r²SCAN+rVV10, 0.33 (29%) in optB88-vdW and 0.29 (25%) in RPBE. In rev-vdW-DF2, all of them were too strong. RPBE's error is mostly that of NH₃ and two alkanes, which it binds too weakly or not at all. In rev-vdW-DF2, 7 differences between them of over 0.2 eV (0.61 on average) were 25% off, and 100% had the right sign. So rev-vdW-DF2 missed our pass mark (0.2 eV and 25%, with differences under 50% off and 85% right in sign). Trends between faces are barely tested. No measured case had a halogen, a precursor or a large ligand, or was on Mo or a compound."], "this_network": {"fragments": 70, "steps": {"with a saddle": 106, "with no saddle on their lowest proposed path": 3, "with an estimated top": 3, "dropped, since a fragment of theirs falls apart by itself": 1}, "layers": 17}, "how_steps_are_given": "Each functional's list is the reaction energy and the barrier (electronic, in eV), and log10 of the rate constant per second at 200, 300 and 400 °C. All are for the bare face, and count from reactants that lie apart, so crowding changes them. A rate is the constant times each reactant's coverage, and a landing's is for one site at its dose's pressure. The bonds and the prefactor are rev-vdW-DF2's, and the prefactor goes with the electronic barrier at 300 °C. The lists of fastest steps rank only scissions, chosen transfers and desorption, and not additions or most other reverse steps, which may be faster.", "cycle": {"simulation": "rev-vdW-DF2's at 75 °C", "outcome": "self-limited growth; a dose converts or removes nearly all of the main solid within reach, so the amounts may depend on that assumed depth", "its last cycle's balance for each Rh atom, to two figures, without traces but with side reactions, which an endless supply of gas can make huge": "0.5 [RhCl3]2(g) + 2.4 SiH3N(CH3)2(g) → 0.33 Rh3Si4(s) + 0.26 SiCl4(g) + 0.28 SiHCl3(g) + 1.8 HN(CH3)2(g) + 0.63 CH3NCH2(g) + 0.56 SiCl2(g) + 2.9 H2(g)", "doubt": "For its gases to leave at 75 °C, the model's crowding has to weaken their binding: SiCl2's by at least 1.4 eV. On a real face they may stay, or react in another way.", "route": "One closed route along that cycle's net flows, for one unit of Rh3Si4. Others run beside it, so its net reaction needn't be the balance.", "net": {"reaction": "3/2 [RhCl3]2(g) + 17/2 SiH3N(CH3)2(g) → Rh3Si4(s) + 17/2 HN(CH3)2(g) + 9/2 SiCl2(g) + 17/2 H2(g)", "electronic energy, and free energy at 200, 300 and 400 °C with each gas at 1 bar, in eV": {"rev-vdW-DF2": [-9.34, -15.9, -17.25, -18.6], "r²SCAN+rVV10": [-8.19, -14.75, -16.1, -17.45], "optB88-vdW": [-8.08, -14.64, -15.99, -17.34], "RPBE": [-9.46, -16.02, -17.38, -18.72]}, "agreement": "The functionals agree on the sign at 300 °C, where they differ by up to 1.39 eV, or 8% of its mean size.", "by_other_methods": {"about": "Enthalpy at 298 K, partly from measurement. The gases and the solid's free atoms are in each method, in Gaussians, with rev-vdW-DF2's vibrations. The atoms condense by their elements' measured enthalpies of sublimation (CRC Handbook, 2000), and a compound forms from its elements in rev-vdW-DF2. It has no spin–orbit coupling, whose lowering of a heavy atom would put deposition further downhill. No rate or simulation uses it. Against the tabulated enthalpies of 12 reductions of gaseous halides and oxides by H₂, the mean absolute error was 0.46 eV (20% of the mean size) in ωB97M-V, 0.55 (23%) in ωB97M(2) and 0.35 (15%) in CCSD(T). So ωB97M-V missed our pass mark (0.5 eV and 15%). On the 26 reactions by which the slabs' methods were checked, the mean absolute error was 0.72 eV (21% of the mean size) in ωB97M-V, 0.85 (25%) in ωB97M(2) and 0.32 (9.4%) in CCSD(T). On the 3 that burn ligands, the mean absolute error was 1.68 eV (2.7% of the mean size) in ωB97M-V, 1.68 (2.7%) in ωB97M(2) and 0.32 (2.1%) in CCSD(T) (on the 1 that gave a value). No scored case had Rh or Ir.", "enthalpy_at_25_°C_eV": {"CCSD(T)": -10.63, "ωB97M-V": -10.98, "ωB97M(2)": -9.68}}}, "doses": [{"dose": "RhCl3", "sum": "3/2 [RhCl3]2(g) + 3 Si* → 3 RhSi(s) + 9 Cl*", "steps": [{"step": "[RhCl3]2(g) → 2 RhCl3*", "times": "3/2", "rev-vdW-DF2": [-7.67, 0.0, 3.6, 3.5, 3.3], "r²SCAN+rVV10": [-7.98, 0.0, 3.6, 3.5, 3.4], "optB88-vdW": [-7.77, 0.0, 3.6, 3.5, 3.3], "RPBE": [-5.51, 0.0, 2.7, 0.6, -0.9]}, {"step": "RhCl3* → RhCl2* + Cl*, with no saddle by assumption", "times": "3", "note": "Many starts of RhCl3* fell apart as they relaxed on the learned potential PET-MAD, so the simulation lets it split and rejoin with no saddle, beside any path that has one. DFT didn't test that.", "reaction_energy_eV": {"rev-vdW-DF2": -0.86, "r²SCAN+rVV10": -0.88, "optB88-vdW": -0.82, "RPBE": -0.81}}, {"step": "RhCl2* → RhCl* + Cl*", "times": "3", "note": "Its lowest proposed path had no saddle. Any further barrier is the height of a pose on that path over the lowest one.", "rev-vdW-DF2": [-0.42, 0.0, 13.0, 13.1, 13.1], "r²SCAN+rVV10": [-0.45, 0.0, 13.0, 13.1, 13.1], "optB88-vdW": [-0.46, 0.0, 13.0, 13.1, 13.1], "RPBE": [-0.67, 0.0, 13.0, 13.1, 13.1], "log10_prefactor": 13.1}, {"step": "RhCl* → Rh* + Cl*", "times": "3", "rev-vdW-DF2": [0.05, 0.26, 9.7, 10.2, 10.5], "r²SCAN+rVV10": [0.08, 0.34, 8.9, 9.5, 10.0], "optB88-vdW": [0.02, 0.26, 9.7, 10.2, 10.5], "RPBE": [-0.12, 0.24, 10.0, 10.4, 10.7], "bonds_at_the_saddle": "Rh–Cl 2.38 Å", "log10_prefactor": 12.5}, {"step": "Rh* → Rh(s)", "times": "3", "reaction_energy_eV": {"rev-vdW-DF2": -0.7, "r²SCAN+rVV10": -0.77, "optB88-vdW": -0.65, "RPBE": -0.54}}, {"step": "3/4 Rh(s) + Si* → 1/4 Rh3Si4(s)", "times": "4", "reaction_energy_eV": {"rev-vdW-DF2": -0.84, "r²SCAN+rVV10": -1.01, "optB88-vdW": -0.78, "RPBE": -0.84}}, {"step": "Rh3Si4(s) → 3 RhSi(s) + Si*", "reaction_energy_eV": {"rev-vdW-DF2": -0.31, "r²SCAN+rVV10": -0.2, "optB88-vdW": -0.33, "RPBE": -0.3}}]}, {"dose": "SiH3N(CH3)2", "sum": "3 RhSi(s) + 17/2 SiH3N(CH3)2(g) + 9 Cl* → Rh3Si4(s) + 17/2 HN(CH3)2(g) + 9/2 SiCl2(g) + 17/2 H2(g) + 3 Si*", "steps": [{"step": "SiH3N(CH3)2(g) → SiH3N(CH3)2*", "times": "17/2", "rev-vdW-DF2": [-1.76, 0.0, 5.0, 4.9, 4.9], "r²SCAN+rVV10": [-1.98, 0.0, 5.0, 4.9, 4.9], "optB88-vdW": [-1.7, 0.0, 5.0, 4.9, 4.9], "RPBE": [-0.62, 0.0, 5.0, 4.3, 3.7]}, {"step": "SiH3N(CH3)2* → SiH2N(CH3)2* + H*", "times": "17/2", "rev-vdW-DF2": [-0.9, 0.05, 12.8, 12.9, 12.9], "r²SCAN+rVV10": [-0.98, 0.07, 12.6, 12.7, 12.8], "optB88-vdW": [-0.88, 0.07, 12.7, 12.8, 12.8], "RPBE": [-0.83, 0.07, 12.6, 12.7, 12.8], "bonds_at_the_saddle": "Si–H 2.11 Å", "log10_prefactor": 13.3}, {"step": "SiH2N(CH3)2* → SiHN(CH3)2* + H*", "times": "17/2", "rev-vdW-DF2": [0.06, 0.48, 8.6, 9.5, 10.0], "r²SCAN+rVV10": [0.06, 0.52, 8.1, 9.1, 9.7], "optB88-vdW": [0.02, 0.55, 7.8, 8.8, 9.5], "RPBE": [0.02, 0.46, 8.8, 9.6, 10.2], "bonds_at_the_saddle": "Si–H 2.78 Å", "log10_prefactor": 13.6}, {"step": "SiHN(CH3)2* → N(CH3)2* + SiH*", "times": "17/2", "rev-vdW-DF2": [0.56, 0.56, 8.1, 9.1, 9.8], "r²SCAN+rVV10": [0.6, 0.6, 7.8, 8.8, 9.6], "optB88-vdW": [0.54, 0.57, 7.8, 8.8, 9.6], "RPBE": [0.22, 0.36, 10.1, 10.7, 11.2], "bonds_at_the_saddle": "N–Si 2.65 Å", "log10_prefactor": 14.1}, {"step": "N(CH3)2* + H* → HN(CH3)2*", "times": "17/2", "rev-vdW-DF2": [-0.21, 0.63, 6.2, 7.3, 8.0], "r²SCAN+rVV10": [-0.23, 0.69, 5.5, 6.7, 7.6], "optB88-vdW": [-0.11, 0.76, 4.8, 6.1, 7.1], "RPBE": [-0.12, 0.79, 4.5, 5.9, 6.9], "bonds_at_the_saddle": "N–H 1.53 Å", "log10_prefactor": 12.8}, {"step": "HN(CH3)2* → HN(CH3)2(g)", "times": "17/2", "rev-vdW-DF2": [1.6, 1.6, 1.0, 3.7, 5.6], "r²SCAN+rVV10": [1.79, 1.79, -1.0, 2.0, 4.2], "optB88-vdW": [1.62, 1.62, 0.8, 3.5, 5.4], "RPBE": [0.81, 0.81, 9.4, 10.7, 11.5], "log10_prefactor": 17.8}, {"step": "SiH* + Cl* → SiHCl*", "times": "17/2", "rev-vdW-DF2": [0.04, 0.35, 8.9, 9.6, 10.0], "r²SCAN+rVV10": [0.05, 0.39, 8.4, 9.2, 9.7], "optB88-vdW": [0.04, 0.37, 8.7, 9.4, 9.8], "RPBE": [0.2, 0.55, 6.8, 7.8, 8.5], "bonds_at_the_saddle": "Si–Cl 3.16 Å", "log10_prefactor": 12.6}, {"step": "SiHCl* → SiCl* + H*", "times": "17/2", "rev-vdW-DF2": [0.07, 8.4, 9.2, 9.8], "r²SCAN+rVV10": [0.09, 0.53, 8.0, 8.9, 9.5], "optB88-vdW": [0.06, 0.57, 7.6, 8.6, 9.3], "RPBE": [-0.14, 0.35, 9.9, 10.5, 10.9], "bonds_at_the_saddle": "Si–H 1.99 Å", "log10_prefactor": 13.5}, {"step": "SiCl* → Cl* + Si*", "times": "4", "rev-vdW-DF2": [-0.34, 0.39, 8.2, 8.9, 9.4], "r²SCAN+rVV10": [-0.35, 0.46, 7.4, 8.3, 8.9], "optB88-vdW": [-0.38, 0.4, 8.0, 8.7, 9.3], "RPBE": [-0.28, 7.1, 8.0, 8.6], "bonds_at_the_saddle": "Si–Cl 2.31 Å", "log10_prefactor": 12.3}, {"step": "SiCl* + Cl* → SiCl2*", "times": "9/2", "rev-vdW-DF2": [0.04, 0.33, 9.0, 9.6, 10.0], "r²SCAN+rVV10": [0.01, 0.33, 9.0, 9.6, 10.0], "optB88-vdW": [0.05, 0.35, 8.8, 9.4, 9.9], "RPBE": [0.3, 0.52, 6.9, 7.9, 8.6], "bonds_at_the_saddle": "Si–Cl 3.46 Å", "log10_prefactor": 12.5}, {"step": "SiCl2* → SiCl2(g)", "times": "9/2", "rev-vdW-DF2": [2.71, 2.71, -10.9, -6.1, -2.8], "r²SCAN+rVV10": [3.11, 3.11, -15.2, -9.6, -5.7], "optB88-vdW": [2.66, 2.66, -10.4, -5.7, -2.4], "RPBE": [1.89, 1.89, -2.3, 1.0, 3.3], "log10_prefactor": 17.7}, {"step": "3 RhSi(s) + Si* → Rh3Si4(s)", "reaction_energy_eV": {"rev-vdW-DF2": 0.31, "r²SCAN+rVV10": 0.2, "optB88-vdW": 0.33, "RPBE": 0.3}}, {"step": "2 H* → H2*", "times": "17/2", "note": "Its top is the highest of several saddles.", "rev-vdW-DF2": [0.52, 0.73, 6.4, 7.7, 8.5], "r²SCAN+rVV10": [0.69, 0.84, 5.3, 6.7, 7.7], "optB88-vdW": [0.55, 0.88, 4.9, 6.4, 7.5], "RPBE": [0.46, 0.84, 5.3, 6.7, 7.7], "bonds_at_the_saddle": "H–H 1.30 Å", "log10_prefactor": 14.1}, {"step": "H2* → H2(g)", "times": "17/2", "rev-vdW-DF2": [0.05, 0.05, 11.7, 11.7, 11.6], "r²SCAN+rVV10": [0.05, 0.05, 11.7, 11.7, 11.6], "optB88-vdW": [0.07, 0.07, 11.6, 11.5, 11.5], "RPBE": [-0.01, 0.0, 12.4, 12.3, 12.1], "log10_prefactor": 12.2}]}]}, "competing_reactions": {"fastest_steps_of_each_reactant_and_ligand": {"RhCl3*": [{"step": "RhCl3* → RhCl2* + Cl*, with no saddle by assumption", "values": "as above"}, {"step": "RhCl3* + SiH3* → RhCl2* + SiH3Cl*", "note": "In DFT further bonds parted beyond its top.", "rev-vdW-DF2": [0.27, 0.27, 10.7, 11.2, 11.7], "r²SCAN+rVV10": [0.36, 0.36, 9.7, 10.5, 11.0], "optB88-vdW": [0.3, 0.3, 10.3, 11.0, 11.4], "RPBE": [0.27, 0.27, 10.1, 10.6, 10.9], "bonds_at_the_saddle": "Rh–Cl 2.44 Å, Cl–Si 2.82 Å", "log10_prefactor": 13.6}, {"step": "RhCl3* + Si* → RhCl2* + SiCl*", "rev-vdW-DF2": [-0.52, 0.21, 10.5, 10.9, 11.2], "r²SCAN+rVV10": [-0.53, 0.28, 9.8, 10.3, 10.6], "optB88-vdW": [-0.44, 0.24, 10.1, 10.6, 10.9], "RPBE": [-0.53, 0.28, 9.8, 10.3, 10.6], "bonds_at_the_saddle": "Rh–Cl 2.43 Å, Cl–Si 2.49 Å", "log10_prefactor": 12.7}, {"step": "RhCl3* → RhCl3(g)", "rev-vdW-DF2": [4.79, 4.79, -32.0, -23.3, -17.2], "r²SCAN+rVV10": [4.97, 4.97, -33.8, -24.8, -18.5], "optB88-vdW": [4.83, 4.83, -32.4, -23.7, -17.5], "RPBE": [3.38, 3.38, -17.0, -10.9, -6.6], "log10_prefactor": 18.9}], "SiH3N(CH3)2*": [{"step": "SiH3N(CH3)2* → SiH2N(CH3)2* + H*", "values": "as above"}, {"step": "SiH3N(CH3)2* → N(CH3)2* + SiH3*", "rev-vdW-DF2": [-0.21, 0.69, 5.8, 7.1, 8.0], "r²SCAN+rVV10": [-0.21, 0.78, 4.9, 6.3, 7.3], "optB88-vdW": [-0.22, 0.63, 6.4, 7.6, 8.4], "RPBE": [-0.37, 0.73, 5.4, 6.8, 7.7], "bonds_at_the_saddle": "N–Si 2.23 Å", "log10_prefactor": 13.2}, {"step": "SiH3N(CH3)2* → SiH3N(CH3)2(g)", "rev-vdW-DF2": [1.76, 1.76, 0.5, 3.6, 5.8], "r²SCAN+rVV10": [1.98, 1.98, -1.9, 1.6, 4.1], "optB88-vdW": [1.7, 1.7, 1.1, 4.1, 6.2], "RPBE": [0.62, 0.62, 12.7, 13.1, 13.1], "log10_prefactor": 19.1}]}, "the_precursor_alone": {"about": "One dose and purge of the precursor on the clean face at 400 °C, in rev-vdW-DF2's simulation.", "gases_given_off_less_taken_up_per_nm2": {"Cl2(g)": 55000, "RhCl3(g)": -16000, "[RhCl3]2(g)": -10000, "SiCl4(g)": 6.7, "Cl(g)": 0.13}, "left_on_each_nm2": {"Cl*": 9.2, "SiCl3*": 0.24, "Rh*": 0.094}, "doubt": "For its gases to leave at 400 °C, the model's crowding has to weaken their binding: Cl2's by at least 2.2 eV. On a real face they may stay, or react in another way.", "one_of_its_routes": "RhCl3(g) → Rh(s) + 3/2 Cl2(g)", "steps": [{"step": "RhCl3(g) → RhCl3*", "rev-vdW-DF2": [-4.79, 0.0, 0.6, 2.3, 3.3], "r²SCAN+rVV10": [-4.97, 0.0, 0.4, 2.1, 3.2], "optB88-vdW": [-4.83, 0.0, 0.7, 2.3, 3.3], "RPBE": [-3.38, 0.0, 3.7, 3.7, 3.7]}, {"step": "RhCl3* → RhCl2* + Cl*, with no saddle by assumption", "values": "as above"}, {"step": "RhCl2* → RhCl* + Cl*", "values": "as above"}, {"step": "RhCl* → Rh* + Cl*", "values": "as above"}, {"step": "2 Cl* → Cl2(g)", "times": "3/2", "note": "No minimum was found for Cl2*, whose pieces stand for it.", "rev-vdW-DF2": [4.43, 4.43, -31.4, -23.3, -17.6], "r²SCAN+rVV10": [4.84, 4.84, -35.8, -26.9, -20.7], "optB88-vdW": [4.54, 4.54, -32.5, -24.2, -18.4], "RPBE": [4.0, 4.0, -26.8, -19.5, -14.4], "log10_prefactor": 15.7}, {"step": "Rh* → Rh(s)", "values": "as above"}]}, "by_thermodynamics": {"about": "Each reactant's most favourable overall reaction by itself or with the film, whatever its rate, among the calculated solids and this network's gases, by rev-vdW-DF2's free energy at 300 °C.", "RhCl3": {"reaction": "27/4 RhSi(s) + [RhCl3]2(g) → 7/4 Rh5Si3(s) + 3/2 SiCl4(g)", "electronic energy, and free energy at 200, 300 and 400 °C with each gas at 1 bar, in eV": {"rev-vdW-DF2": [-7.29, -7.53, -7.58, -7.62], "r²SCAN+rVV10": [-7.41, -7.65, -7.7, -7.74], "optB88-vdW": [-7.13, -7.37, -7.42, -7.46], "RPBE": [-6.87, -7.11, -7.16, -7.2]}, "agreement": "The functionals agree on the sign at 300 °C, where they differ by up to 0.54 eV, or 7% of its mean size."}, "SiH3N(CH3)2": {"reaction": "SiH3N(CH3)2(g) → 1/4 Si3N4(s) + 1/4 SiC(s) + H2(g) + 7/4 CH4(g)", "electronic energy, and free energy at 200, 300 and 400 °C with each gas at 1 bar, in eV": {"rev-vdW-DF2": [-2.97, -3.84, -4.0, -4.16], "r²SCAN+rVV10": [-3.24, -4.11, -4.27, -4.43], "optB88-vdW": [-3.0, -3.87, -4.04, -4.19], "RPBE": [-2.63, -3.5, -3.66, -3.82]}, "agreement": "The functionals agree on the sign at 300 °C, where they differ by up to 0.61 eV, or 15% of its mean size."}}, "decomposition_in_the_gas": {"method": "Single points in Gaussian bases in our DFT code, on PBE0-D3(BJ) structures, for the single steps that a search with the learned potential OrbMol-v2 found likeliest. Saddles have transition-state theory's rates, and bonds that break without one a ceiling, from rejoining at every collision. The rates are for 10 Pa of the vapour in 100 Pa of N2, and are forward ones alone, so less is lost where the products rejoin. Surfaces, chains and routes of several steps aren't counted, and can be far faster. Against 5 measured rates of silanes' and aluminium alkyls' eliminations at high pressure, the rates were off by a mean factor of 18.1 in ωB97M-V, 19.8 in PBE0-D3(BJ) and 86.0 in r²SCAN-D4. As free-energy barriers, in ωB97M-V, 8 differences between them of over 0.2 eV (0.68 on average) were 29% off, and 100% had the right sign. So ωB97M-V missed our pass mark (tenfold, with differences under 50% off and 85% right in sign). No transition metal's rate was checked, nor the slowing at low pressure. These rates aren't in the simulation.", "RhCl3": {"fastest_at_400_°C": "RhCl3 → RhCl2 + Cl", "doubts": ["These are the rates of the route through single RhCl3 alone, and neither the vapour's rate nor a ceiling on it: at 300 °C it's mostly oligomers, which may decompose far faster by themselves.", "Some of these results are doubtful; see the notes after them."], "log10 of the calculated channels' forward rate per second at 200, 300 and 400 °C": {"ωB97M-V": [-12.2, -7.0, -3.5], "PBE0-D3(BJ)": [-12.3, -7.2, -3.6], "r²SCAN-D4": [-15.4, -9.7, -5.8], "ωB97M(2)": [-15.4, -9.7, -5.7], "CCSD(T)": [-13.5, -8.1, -4.4]}, "notes_on_the_results": {"doubts": ["The splitting of Rh2Cl6 isn't counted as decomposition. In ωB97M-V, under 0.1% of the formula units in 10 Pa are single RhCl3 at 100 °C, and 17.1% at 400 °C. The total lacks their reactions with each other, and the oligomers' own channels.", "The fastest channel, RhCl3 → RhCl2 + Cl, needs a change of spin, so its real rate may be lower by many powers of ten."]}}, "SiH3N(CH3)2": {"fastest_at_400_°C": "SiH3N(CH3)2 → SiHN(CH3)2 + H2", "log10 of the calculated channels' forward rate per second at 200, 300 and 400 °C": {"ωB97M-V": [-14.8, -9.8, -6.3], "PBE0-D3(BJ)": [-13.4, -8.7, -5.3], "r²SCAN-D4": [-12.9, -8.3, -4.9], "ωB97M(2)": [-15.8, -10.6, -7.0], "CCSD(T)": [-15.0, -10.0, -6.5]}}}}, "simulated_growth": {"about": "Simulated every 25 °C. Growth is the metal's atoms a nm² in the last cycle, and counts from 0.15. It's unlimited, as in chemical vapour deposition, if it's over 30 or if a dose of the precursor by itself still deposits over a quarter as much after 200 to 1,900 s of it, on the shared steps, which lack any traps or routes that this cycle's add. That deposit may then still be changing, by tenfold or more. What one reactant deposits otherwise is named at about that share, and etching is a net loss of the metal. Such rates assume an endless supply of gas. Self-limited growth needn't be saturated, since the cycle may clear the residues that stop a reactant by itself. A window is where growth is self-limited, the metal's share of the deposit is within 9 at.% of the film's, the precursor doesn't go on depositing with its residues, and no foreign solid is named. One is named only if it's favoured at the end of every dose (in unlimited growth, of the precursor's), among the elements and the incomplete set of compounds, nearly all binary, that were calculated. The face also has to hold over one atom a nm² of each of its foreign elements, even if only in whole ligands, so a solid may be favoured within a window too. Of several, the one that gains most for each of its atoms is named, though another may be more stable. All four functionals put every checked deposition from a halide, a carbonyl or RuO4 too far uphill, by about half of its enthalpy's mean size, so a lack of growth, or etching, may be false even where they agree.", "doubt": "At 50 to 100 and 225 to 650 °C in rev-vdW-DF2; 50 to 125 and 300 to 650 °C in r²SCAN+rVV10; 50 to 125 and 325 to 650 °C in optB88-vdW; 75 to 150 and 575 °C in RPBE the deposit's ratio of Si to Rh is over an eighth off 1, so some or all of it is another silicide or the metal, though it counts as RhSi. Any metal from the precursor by itself grows at this compound face's rates, though it would soon cover the face, so such growth may be false. In rev-vdW-DF2, if it is as volatile as RhI3, RhCl3's dose is over 10,000 times its vapour pressure at 50 to 575 °C, so it would probably just condense there. The model doesn't let it, so any growth there may be false. In rev-vdW-DF2 at 75 °C more of the metal goes into Rh3Si4 than into RhSi. It counts as the film because the whole deposit is within 9 at.% of its composition. In rev-vdW-DF2 at 50 to 225 °C a dose converts or removes nearly all of the main solid in the one layer within reach, so with a deeper reach it might go on. Near or below the simulated amounts of Cl*, DFT's layers rebuild the face or react, so their saturation is unsure, and a real face may go on reacting. Whether rev-vdW-DF2 has a window rests on which adsorbates are assumed to crowd each other.", "rev-vdW-DF2": {"outcomes": {"50 to 100 °C": "self-limited growth; a dose converts or removes nearly all of the main solid within reach, so the amounts may depend on that assumed depth", "125 to 150 °C": "self-limited growth, with solid C favoured; a dose converts or removes nearly all of the main solid within reach, so the amounts may depend on that assumed depth", "175 to 200 °C": "unlimited growth, with solid C favoured; a dose converts or removes nearly all of the main solid within reach, so the amounts may depend on that assumed depth", "225 °C": "unlimited growth; a dose converts or removes nearly all of the main solid within reach, so the amounts may depend on that assumed depth", "250 to 650 °C": "unlimited growth"}, "°C": [100, 150, 200, 250, 300, 350, 400], "Rh in a cycle": [10, 8.7, 26, 210, 1700, 9300, 37000], "Si in a cycle": [13, 12, 35, 280, 2200, 12000, 49000], "Rh from the precursor alone": [0.013, 0.68, 16, 200, 1700, 9300, 37000]}, "r²SCAN+rVV10": {"outcomes": {"50 to 125 °C": "self-limited growth; a dose converts or removes nearly all of the main solid within reach, so the amounts may depend on that assumed depth", "150 to 250 °C": "self-limited growth, with solid C favoured; a dose converts or removes nearly all of the main solid within reach, so the amounts may depend on that assumed depth", "275 °C": "unlimited growth, with solid C favoured; a dose converts or removes nearly all of the main solid within reach, so the amounts may depend on that assumed depth", "300 to 325 °C": "unlimited growth; a dose converts or removes nearly all of the main solid within reach, so the amounts may depend on that assumed depth", "350 to 650 °C": "unlimited growth"}, "°C": [100, 150, 200, 250, 300, 350, 400], "Rh in a cycle": [6.1, 8.9, 10, 15, 37, 220, 1200], "Si in a cycle": [8.1, 12, 14, 20, 49, 290, 1600], "Rh from the precursor alone": [0, 0, 0.097, 2.1, 26, 210, 1200]}, "optB88-vdW": {"outcomes": {"50 to 125 °C": "self-limited growth; a dose converts or removes nearly all of the main solid within reach, so the amounts may depend on that assumed depth", "150 to 175 °C": "self-limited growth, with solid C favoured; a dose converts or removes nearly all of the main solid within reach, so the amounts may depend on that assumed depth", "200 to 225 °C": "unlimited growth, with solid C favoured; a dose converts or removes nearly all of the main solid within reach, so the amounts may depend on that assumed depth", "250 to 300 °C": "unlimited growth, with solid C favoured", "325 to 650 °C": "unlimited growth"}, "°C": [100, 150, 200, 250, 300, 350, 400], "Rh in a cycle": [9.5, 9.6, 17, 76, 640, 4100, 18000], "Si in a cycle": [13, 13, 22, 100, 850, 5400, 24000], "Rh from the precursor alone": [0, 0.2, 5.3, 77, 690, 4300, 18000]}, "RPBE": {"outcomes": {"75 °C": "self-limited growth; a dose converts or removes nearly all of the main solid within reach, so the amounts may depend on that assumed depth", "100 to 125 °C": "unlimited growth; a dose converts or removes nearly all of the main solid within reach, so the amounts may depend on that assumed depth", "150 to 575 °C": "unlimited growth", "600 to 650 °C": "unlimited growth, off the film's composition"}, "°C": [100, 150, 200, 250, 300, 350, 400], "Rh in a cycle": [8.6, 94, 830, 3700, 10000, 19000, 28000], "Si in a cycle": [11, 130, 890, 4100, 11000, 20000, 29000], "Rh from the precursor alone": [3.7, 89, 830, 3700, 10000, 19000, 28000]}, "rev-vdW-DF2, if every adsorbate crowds every other": {"50 to 125 °C": "no growth of RhSi", "150 to 250 °C": "unlimited growth, off the film's composition", "275 to 650 °C": "unlimited growth"}, "rev-vdW-DF2, if a metal atom can join or leave the film with one halogen, as at a kink": {"50 to 100 °C": "self-limited growth; a dose converts or removes nearly all of the main solid within reach, so the amounts may depend on that assumed depth", "125 °C": "self-limited growth, with solid C favoured; a dose converts or removes nearly all of the main solid within reach, so the amounts may depend on that assumed depth", "150 °C": "unlimited growth, with solid C favoured; a dose converts or removes nearly all of the main solid within reach, so the amounts may depend on that assumed depth", "175 to 200 °C": "unlimited growth, with solid C favoured", "225 to 650 °C": "unlimited growth"}}, "one_simulated_cycle": {"about": "Cycle 100 of rev-vdW-DF2's simulation at 75 °C, on each nm². Only the largest amounts are given.", "doses": [{"dose": "RhCl3", "gases_given_off_less_taken_up": {"[RhCl3]2(g)": -4.0, "SiCl2(g)": 2.5, "SiCl4(g)": 2.1, "CH3NCH2(g)": 0.035}, "left_after_its_purge": {"Cl*": 9.2, "SiCl3*": 3.3, "CH3NCH*": 0.45}, "change_in_solids": {"RhSi(s)": 11, "Rh(s)": 2.7, "Rh3Si4(s)": -2.1, "Rh5Si3(s)": 0.052, "Rh2Si(s)": 0.047}}, {"dose": "SiH3N(CH3)2", "gases_given_off_less_taken_up": {"H2(g)": 24, "SiH3N(CH3)2(g)": -20, "HN(CH3)2(g)": 14, "CH3NCH2(g)": 5.0, "SiHCl3(g)": 2.3, "SiCl2(g)": 2.0}, "left_after_its_purge": {"Si*": 8.3, "Cl*": 4.6, "SiCl*": 1.6, "SiCl2*": 1.1, "CH3NCH*": 0.52}, "change_in_solids": {"RhSi(s)": -11, "Rh3Si4(s)": 4.8, "Rh(s)": -2.7, "Rh5Si3(s)": -0.052, "Rh2Si(s)": -0.047}}]}, "simulated_window_up_to_400_°C": {"rev-vdW-DF2": "50 to 100 °C", "r²SCAN+rVV10": "50 to 125 °C", "optB88-vdW": "50 to 125 °C", "RPBE": "50 to 75 °C", "agreement": "All have one, and share 50 to 75 °C.", "rev-vdW-DF2, if every adsorbate crowds every other": "none", "rev-vdW-DF2, if a metal atom can join or leave the film with one halogen, as at a kink": "50 to 100 °C", "self-limited growth, without the window's other conditions": {"rev-vdW-DF2": "50 to 150 °C", "r²SCAN+rVV10": "50 to 250 °C", "optB88-vdW": "50 to 175 °C", "RPBE": "50 to 75 °C"}}}